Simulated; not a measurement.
{"series": "On β-ZrF₄(100), one Zr atom takes one OCH₃ after another", "what_changes": "their number", "about": "These values are gathered from the members' own records, and the series may have further members that aren't given here. A pair of members is compared in the methods that have both. The methods disagree on it if two put it in opposite orders, each by more than any stated margin, and it's otherwise too close to tell if one is within that margin. Signs are counted likewise. A percentage is null where the mean size is within the margin. Agreement between methods doesn't show that they're right.", "quantities": [{"quantity": "the energy to take up the last ligand from its acid, in eV", "methods_and_checks": ["A model of a step in thermal atomic layer etching. Materials and reagents are varied systematically, so this pair needn't be a known or workable etch. Each value is the energy of its equation's right side less the left, so a large positive one is a very unfavourable step. What isn't in square brackets is a gas. Each gas is the one written molecule, though some would condense or form dimers, as those of Al and Ga do strongly. Plane-wave PAW DFT, with no zero-point terms. Learned potentials proposed the structures, r²SCAN+rVV10 converged them, and any other method is a single point on those. RPBE has no dispersion term, so can put a state that dispersion binds, as it does a large adsorbed molecule, far too high. This sort missed our check against the temperatures at which chlorosilanes and TiCl₄ begin to etch fluoride powders, which tests only an order. Over 17 cases, the energy of an atom's whole removal from one flat face in r²SCAN+rVV10 put 28 of 38 like pairs (74%) in the measured order, where the mark was 75% and chance gives 50%. Those cases rest on seven slabs, and no other ligand or sort of surface was tested. With two or more ligands on the atom, one search alone can miss a far lower form. "], "members": [{"member": "1", "note": "[surface] + CH₃OH → [Zr with 1 OCH₃] + HF.", "r²SCAN+rVV10": -0.05, "HSE06-D3(BJ)": -0.1, "rev-vdW-DF2": -0.08, "RPBE": 0.14, "ωB97M-V": -0.06}, {"member": "2", "note": "[Zr with 1 OCH₃] + CH₃OH → [Zr with 2 OCH₃] + HF.", "r²SCAN+rVV10": 0.28, "HSE06-D3(BJ)": 0.27, "rev-vdW-DF2": 0.26, "RPBE": 0.57, "ωB97M-V": 0.27}, {"member": "3", "note": "[Zr with 2 OCH₃] + CH₃OH → [Zr with 3 OCH₃] + HF. By a learned potential, the surface with 3 OCH₃ on its Zr atom and 3 F fewer is metastable by about 0.3 eV.", "r²SCAN+rVV10": 0.47, "HSE06-D3(BJ)": 0.48, "rev-vdW-DF2": 0.48, "RPBE": 0.95, "ωB97M-V": 0.44}, {"member": "4", "note": "[Zr with 3 OCH₃] + CH₃OH → [Zr with 4 OCH₃] + HF. By a learned potential, the surface with 4 OCH₃ on its Zr atom and 4 F fewer is metastable by about 0.5 eV.", "r²SCAN+rVV10": 0.54, "HSE06-D3(BJ)": 0.47, "rev-vdW-DF2": 0.51, "RPBE": 0.83, "ωB97M-V": 0.52}], "agreement": {"margin": 0.03, "all methods but RPBE": {"on_each_member's_sign": {"agree": 4, "disagree": 0}, "on_each_pair's_order": {"agree": 5, "disagree": 0, "too_close_to_tell": 1}}, "all methods": {"on_each_member's_sign": {"agree": 3, "disagree": 1}, "on_each_pair's_order": {"agree": 5, "disagree": 1}}, "HSE06-D3(BJ) against r²SCAN+rVV10": {"on_each_member's_sign": {"agree": 4, "disagree": 0}, "on_each_pair's_order": {"agree": 5, "disagree": 0, "too_close_to_tell": 1}, "mean_difference": -0.03, "mean_absolute_difference_as_percent_of_the_mean_size": 10.4, "mean_absolute_difference_in_changes_between_members_as_percent_of_their_mean_size": 14.3}, "rev-vdW-DF2 against r²SCAN+rVV10": {"on_each_member's_sign": {"agree": 4, "disagree": 0}, "on_each_pair's_order": {"agree": 5, "disagree": 0, "too_close_to_tell": 1}, "mean_difference": -0.0175, "mean_absolute_difference_as_percent_of_the_mean_size": 6.7, "mean_absolute_difference_in_changes_between_members_as_percent_of_their_mean_size": 6.6}, "ωB97M-V against r²SCAN+rVV10": {"on_each_member's_sign": {"agree": 4, "disagree": 0}, "on_each_pair's_order": {"agree": 6, "disagree": 0}, "mean_difference": -0.0175, "mean_absolute_difference_as_percent_of_the_mean_size": 5.2, "mean_absolute_difference_in_changes_between_members_as_percent_of_their_mean_size": 3.6}, "RPBE against r²SCAN+rVV10": {"on_each_member's_sign": {"agree": 3, "disagree": 1}, "on_each_pair's_order": {"agree": 5, "disagree": 1}, "mean_difference": 0.312, "mean_absolute_difference_as_percent_of_the_mean_size": 93.3, "mean_absolute_difference_in_changes_between_members_as_percent_of_their_mean_size": 44.4}}}, {"quantity": "the energy for the atom to leave with its ligands, in eV", "methods_and_checks": ["A model of a step in thermal atomic layer etching. Materials and reagents are varied systematically, so this pair needn't be a known or workable etch. Each value is the energy of its equation's right side less the left, so a large positive one is a very unfavourable step. What isn't in square brackets is a gas. Each gas is the one written molecule, though some would condense or form dimers, as those of Al and Ga do strongly. Plane-wave PAW DFT, with no zero-point terms. Learned potentials proposed the structures, r²SCAN+rVV10 converged them, and any other method is a single point on those. RPBE has no dispersion term, so can put a state that dispersion binds, as it does a large adsorbed molecule, far too high. This sort missed our check against the temperatures at which chlorosilanes and TiCl₄ begin to etch fluoride powders, which tests only an order. Over 17 cases, the energy of an atom's whole removal from one flat face in r²SCAN+rVV10 put 28 of 38 like pairs (74%) in the measured order, where the mark was 75% and chance gives 50%. Those cases rest on seven slabs, and no other ligand or sort of surface was tested. With two or more ligands on the atom, one search alone can miss a far lower form. "], "members": [{"member": "1", "note": "[Zr with 1 OCH₃] → [vacancy] + ZrF₃(OCH₃).", "r²SCAN+rVV10": 3.87, "HSE06-D3(BJ)": 3.52, "rev-vdW-DF2": 2.98, "RPBE": 0.92, "ωB97M-V": 3.9}, {"member": "2", "note": "[Zr with 2 OCH₃] → [vacancy] + ZrF₂(OCH₃)₂.", "r²SCAN+rVV10": 4.05, "HSE06-D3(BJ)": 3.66, "rev-vdW-DF2": 3.15, "RPBE": 0.86, "ωB97M-V": 4.07}, {"member": "3", "note": "[Zr with 3 OCH₃] → [vacancy] + ZrF(OCH₃)₃. By a learned potential, the surface with 3 OCH₃ on its Zr atom and 3 F fewer is metastable by about 0.3 eV.", "r²SCAN+rVV10": 4.1, "HSE06-D3(BJ)": 3.66, "rev-vdW-DF2": 3.17, "RPBE": 0.49, "ωB97M-V": 4.12}, {"member": "4", "note": "[Zr with 4 OCH₃] → [vacancy] + Zr(OCH₃)₄. By a learned potential, the surface with 4 OCH₃ on its Zr atom and 4 F fewer is metastable by about 0.5 eV.", "r²SCAN+rVV10": 4.14, "HSE06-D3(BJ)": 3.72, "rev-vdW-DF2": 3.21, "RPBE": 0.29, "ωB97M-V": 4.16}], "agreement": {"margin": 0.03, "all methods but RPBE": {"on_each_member's_sign": {"agree": 4, "disagree": 0}, "on_each_pair's_order": {"agree": 5, "disagree": 0, "too_close_to_tell": 1}}, "all methods": {"on_each_member's_sign": {"agree": 4, "disagree": 0}, "on_each_pair's_order": {"agree": 0, "disagree": 6}}, "HSE06-D3(BJ) against r²SCAN+rVV10": {"on_each_member's_sign": {"agree": 4, "disagree": 0}, "on_each_pair's_order": {"agree": 5, "disagree": 0, "too_close_to_tell": 1}, "mean_difference": -0.4, "mean_absolute_difference_as_percent_of_the_mean_size": 9.9, "mean_absolute_difference_in_changes_between_members_as_percent_of_their_mean_size": 34.9}, "rev-vdW-DF2 against r²SCAN+rVV10": {"on_each_member's_sign": {"agree": 4, "disagree": 0}, "on_each_pair's_order": {"agree": 5, "disagree": 0, "too_close_to_tell": 1}, "mean_difference": -0.912, "mean_absolute_difference_as_percent_of_the_mean_size": 22.6, "mean_absolute_difference_in_changes_between_members_as_percent_of_their_mean_size": 17.4}, "ωB97M-V against r²SCAN+rVV10": {"on_each_member's_sign": {"agree": 4, "disagree": 0}, "on_each_pair's_order": {"agree": 6, "disagree": 0}, "mean_difference": 0.0225, "mean_absolute_difference_as_percent_of_the_mean_size": 0.6, "mean_absolute_difference_in_changes_between_members_as_percent_of_their_mean_size": 3.5}, "RPBE against r²SCAN+rVV10": {"on_each_member's_sign": {"agree": 4, "disagree": 0}, "on_each_pair's_order": {"agree": 0, "disagree": 6}, "mean_difference": -3.4, "mean_absolute_difference_as_percent_of_the_mean_size": 84.2, "mean_absolute_difference_in_changes_between_members_as_percent_of_their_mean_size": 362.8}}}, {"quantity": "the energy of the whole removal from this site, in eV", "methods_and_checks": ["A model of a step in thermal atomic layer etching. Materials and reagents are varied systematically, so this pair needn't be a known or workable etch. Each value is the energy of its equation's right side less the left, so a large positive one is a very unfavourable step. What isn't in square brackets is a gas. Each gas is the one written molecule, though some would condense or form dimers, as those of Al and Ga do strongly. Plane-wave PAW DFT, with no zero-point terms. Learned potentials proposed the structures, r²SCAN+rVV10 converged them, and any other method is a single point on those. RPBE has no dispersion term, so can put a state that dispersion binds, as it does a large adsorbed molecule, far too high. This sort missed our check against the temperatures at which chlorosilanes and TiCl₄ begin to etch fluoride powders, which tests only an order. Over 17 cases, the energy of an atom's whole removal from one flat face in r²SCAN+rVV10 put 28 of 38 like pairs (74%) in the measured order, where the mark was 75% and chance gives 50%. Those cases rest on seven slabs, and no other ligand or sort of surface was tested. With two or more ligands on the atom, one search alone can miss a far lower form. "], "members": [{"member": "1", "note": "[surface] + CH₃OH → [vacancy] + ZrF₃(OCH₃) + HF.", "r²SCAN+rVV10": 3.83, "HSE06-D3(BJ)": 3.42, "rev-vdW-DF2": 2.91, "RPBE": 1.07, "ωB97M-V": 3.84}, {"member": "2", "note": "[surface] + 2 CH₃OH → [vacancy] + ZrF₂(OCH₃)₂ + 2 HF.", "r²SCAN+rVV10": 4.28, "HSE06-D3(BJ)": 3.83, "rev-vdW-DF2": 3.33, "RPBE": 1.57, "ωB97M-V": 4.28}, {"member": "3", "note": "[surface] + 3 CH₃OH → [vacancy] + ZrF(OCH₃)₃ + 3 HF.", "r²SCAN+rVV10": 4.81, "HSE06-D3(BJ)": 4.3, "rev-vdW-DF2": 3.83, "RPBE": 2.14, "ωB97M-V": 4.78}, {"member": "4", "note": "[surface] + 4 CH₃OH → [vacancy] + Zr(OCH₃)₄ + 4 HF.", "r²SCAN+rVV10": 5.38, "HSE06-D3(BJ)": 4.83, "rev-vdW-DF2": 4.38, "RPBE": 2.78, "ωB97M-V": 5.33}], "agreement": {"margin": 0.03, "all methods but RPBE": {"on_each_member's_sign": {"agree": 4, "disagree": 0}, "on_each_pair's_order": {"agree": 6, "disagree": 0}}, "all methods": {"on_each_member's_sign": {"agree": 4, "disagree": 0}, "on_each_pair's_order": {"agree": 6, "disagree": 0}}, "HSE06-D3(BJ) against r²SCAN+rVV10": {"on_each_member's_sign": {"agree": 4, "disagree": 0}, "on_each_pair's_order": {"agree": 6, "disagree": 0}, "mean_difference": -0.48, "mean_absolute_difference_as_percent_of_the_mean_size": 10.5, "mean_absolute_difference_in_changes_between_members_as_percent_of_their_mean_size": 9.3}, "rev-vdW-DF2 against r²SCAN+rVV10": {"on_each_member's_sign": {"agree": 4, "disagree": 0}, "on_each_pair's_order": {"agree": 6, "disagree": 0}, "mean_difference": -0.962, "mean_absolute_difference_as_percent_of_the_mean_size": 21.0, "mean_absolute_difference_in_changes_between_members_as_percent_of_their_mean_size": 5.2}, "ωB97M-V against r²SCAN+rVV10": {"on_each_member's_sign": {"agree": 4, "disagree": 0}, "on_each_pair's_order": {"agree": 6, "disagree": 0}, "mean_difference": -0.0175, "mean_absolute_difference_as_percent_of_the_mean_size": 0.5, "mean_absolute_difference_in_changes_between_members_as_percent_of_their_mean_size": 4.1}, "RPBE against r²SCAN+rVV10": {"on_each_member's_sign": {"agree": 4, "disagree": 0}, "on_each_pair's_order": {"agree": 6, "disagree": 0}, "mean_difference": -2.68, "mean_absolute_difference_as_percent_of_the_mean_size": 58.7, "mean_absolute_difference_in_changes_between_members_as_percent_of_their_mean_size": 10.0}}}, {"quantity": "the energy of the whole removal from the bulk crystal, in eV", "methods_and_checks": ["A model of a step in thermal atomic layer etching. Materials and reagents are varied systematically, so this pair needn't be a known or workable etch. Each value is the energy of its equation's right side less the left, so a large positive one is a very unfavourable step. What isn't in square brackets is a gas. Each gas is the one written molecule, though some would condense or form dimers, as those of Al and Ga do strongly. Plane-wave PAW DFT, with no zero-point terms. Learned potentials proposed the structures, r²SCAN+rVV10 converged them, and any other method is a single point on those. RPBE has no dispersion term, so can put a state that dispersion binds, as it does a large adsorbed molecule, far too high. This sort missed our check against the temperatures at which chlorosilanes and TiCl₄ begin to etch fluoride powders, which tests only an order. Over 17 cases, the energy of an atom's whole removal from one flat face in r²SCAN+rVV10 put 28 of 38 like pairs (74%) in the measured order, where the mark was 75% and chance gives 50%. Those cases rest on seven slabs, and no other ligand or sort of surface was tested. With two or more ligands on the atom, one search alone can miss a far lower form. "], "members": [{"member": "1", "note": "[Zr's share of the crystal] + CH₃OH → ZrF₃(OCH₃) + HF.", "r²SCAN+rVV10": 2.97, "HSE06-D3(BJ)": 2.61, "rev-vdW-DF2": 2.23, "RPBE": 0.79, "ωB97M-V": 2.97}, {"member": "2", "note": "[Zr's share of the crystal] + 2 CH₃OH → ZrF₂(OCH₃)₂ + 2 HF.", "r²SCAN+rVV10": 3.43, "HSE06-D3(BJ)": 3.02, "rev-vdW-DF2": 2.66, "RPBE": 1.3, "ωB97M-V": 3.41}, {"member": "3", "note": "[Zr's share of the crystal] + 3 CH₃OH → ZrF(OCH₃)₃ + 3 HF.", "r²SCAN+rVV10": 3.95, "HSE06-D3(BJ)": 3.49, "rev-vdW-DF2": 3.15, "RPBE": 1.87, "ωB97M-V": 3.91}, {"member": "4", "note": "[Zr's share of the crystal] + 4 CH₃OH → Zr(OCH₃)₄ + 4 HF.", "r²SCAN+rVV10": 4.53, "HSE06-D3(BJ)": 4.02, "rev-vdW-DF2": 3.7, "RPBE": 2.5, "ωB97M-V": 4.46}], "agreement": {"margin": 0.03, "all methods but RPBE": {"on_each_member's_sign": {"agree": 4, "disagree": 0}, "on_each_pair's_order": {"agree": 6, "disagree": 0}}, "all methods": {"on_each_member's_sign": {"agree": 4, "disagree": 0}, "on_each_pair's_order": {"agree": 6, "disagree": 0}}, "HSE06-D3(BJ) against r²SCAN+rVV10": {"on_each_member's_sign": {"agree": 4, "disagree": 0}, "on_each_pair's_order": {"agree": 6, "disagree": 0}, "mean_difference": -0.435, "mean_absolute_difference_as_percent_of_the_mean_size": 11.7, "mean_absolute_difference_in_changes_between_members_as_percent_of_their_mean_size": 9.6}, "rev-vdW-DF2 against r²SCAN+rVV10": {"on_each_member's_sign": {"agree": 4, "disagree": 0}, "on_each_pair's_order": {"agree": 6, "disagree": 0}, "mean_difference": -0.785, "mean_absolute_difference_as_percent_of_the_mean_size": 21.1, "mean_absolute_difference_in_changes_between_members_as_percent_of_their_mean_size": 5.8}, "ωB97M-V against r²SCAN+rVV10": {"on_each_member's_sign": {"agree": 4, "disagree": 0}, "on_each_pair's_order": {"agree": 6, "disagree": 0}, "mean_difference": -0.0325, "mean_absolute_difference_as_percent_of_the_mean_size": 0.9, "mean_absolute_difference_in_changes_between_members_as_percent_of_their_mean_size": 4.4}, "RPBE against r²SCAN+rVV10": {"on_each_member's_sign": {"agree": 4, "disagree": 0}, "on_each_pair's_order": {"agree": 6, "disagree": 0}, "mean_difference": -2.1, "mean_absolute_difference_as_percent_of_the_mean_size": 56.6, "mean_absolute_difference_in_changes_between_members_as_percent_of_their_mean_size": 9.6}}}, {"quantity": "the energy to take up the last ligand from another reagent, in eV", "methods_and_checks": ["A model of a step in thermal atomic layer etching. Materials and reagents are varied systematically, so this pair needn't be a known or workable etch. Each value is the energy of its equation's right side less the left, so a large positive one is a very unfavourable step. What isn't in square brackets is a gas. Each gas is the one written molecule, though some would condense or form dimers, as those of Al and Ga do strongly. Plane-wave PAW DFT, with no zero-point terms. Learned potentials proposed the structures, r²SCAN+rVV10 converged them, and any other method is a single point on those. RPBE has no dispersion term, so can put a state that dispersion binds, as it does a large adsorbed molecule, far too high. This sort missed our check against the temperatures at which chlorosilanes and TiCl₄ begin to etch fluoride powders, which tests only an order. Over 17 cases, the energy of an atom's whole removal from one flat face in r²SCAN+rVV10 put 28 of 38 like pairs (74%) in the measured order, where the mark was 75% and chance gives 50%. Those cases rest on seven slabs, and no other ligand or sort of surface was tested. With two or more ligands on the atom, one search alone can miss a far lower form. "], "members": [{"member": "1", "note": "[surface] + Si(CH₃)₃(OCH₃) → [Zr with 1 OCH₃] + SiF(CH₃)₃.", "r²SCAN+rVV10": -0.59, "HSE06-D3(BJ)": -0.61, "rev-vdW-DF2": -0.58, "RPBE": -0.47, "ωB97M-V": -0.58}, {"member": "2", "note": "[Zr with 1 OCH₃] + Si(CH₃)₃(OCH₃) → [Zr with 2 OCH₃] + SiF(CH₃)₃.", "r²SCAN+rVV10": -0.26, "HSE06-D3(BJ)": -0.24, "rev-vdW-DF2": -0.24, "RPBE": -0.05, "ωB97M-V": -0.25}, {"member": "3", "note": "[Zr with 2 OCH₃] + Si(CH₃)₃(OCH₃) → [Zr with 3 OCH₃] + SiF(CH₃)₃. By a learned potential, the surface with 3 OCH₃ on its Zr atom and 3 F fewer is metastable by about 0.3 eV.", "r²SCAN+rVV10": -0.08, "HSE06-D3(BJ)": -0.03, "rev-vdW-DF2": -0.03, "RPBE": 0.33, "ωB97M-V": -0.07}, {"member": "4", "note": "[Zr with 3 OCH₃] + Si(CH₃)₃(OCH₃) → [Zr with 4 OCH₃] + SiF(CH₃)₃. By a learned potential, the surface with 4 OCH₃ on its Zr atom and 4 F fewer is metastable by about 0.5 eV.", "r²SCAN+rVV10": -0.01, "HSE06-D3(BJ)": -0.04, "rev-vdW-DF2": 0.0, "RPBE": 0.22, "ωB97M-V": 0.01}], "agreement": {"margin": 0.03, "all methods but RPBE": {"on_each_member's_sign": {"agree": 2, "disagree": 0, "too_close_to_tell": 2}, "on_each_pair's_order": {"agree": 5, "disagree": 0, "too_close_to_tell": 1}}, "all methods": {"on_each_member's_sign": {"agree": 2, "disagree": 2}, "on_each_pair's_order": {"agree": 5, "disagree": 1}}, "HSE06-D3(BJ) against r²SCAN+rVV10": {"on_each_member's_sign": {"agree": 2, "disagree": 0, "too_close_to_tell": 2}, "on_each_pair's_order": {"agree": 5, "disagree": 0, "too_close_to_tell": 1}, "mean_difference": 0.005, "mean_absolute_difference_as_percent_of_the_mean_size": 12.8, "mean_absolute_difference_in_changes_between_members_as_percent_of_their_mean_size": 14.6}, "rev-vdW-DF2 against r²SCAN+rVV10": {"on_each_member's_sign": {"agree": 2, "disagree": 0, "too_close_to_tell": 2}, "on_each_pair's_order": {"agree": 5, "disagree": 0, "too_close_to_tell": 1}, "mean_difference": 0.0225, "mean_absolute_difference_as_percent_of_the_mean_size": 9.6, "mean_absolute_difference_in_changes_between_members_as_percent_of_their_mean_size": 6.8}, "ωB97M-V against r²SCAN+rVV10": {"on_each_member's_sign": {"agree": 3, "disagree": 0, "too_close_to_tell": 1}, "on_each_pair's_order": {"agree": 6, "disagree": 0}, "mean_difference": 0.0125, "mean_absolute_difference_as_percent_of_the_mean_size": 5.3, "mean_absolute_difference_in_changes_between_members_as_percent_of_their_mean_size": 1.6}, "RPBE against r²SCAN+rVV10": {"on_each_member's_sign": {"agree": 2, "disagree": 1, "too_close_to_tell": 1}, "on_each_pair's_order": {"agree": 5, "disagree": 1}, "mean_difference": 0.243, "mean_absolute_difference_as_percent_of_the_mean_size": 103.2, "mean_absolute_difference_in_changes_between_members_as_percent_of_their_mean_size": 46.4}}}, {"quantity": "the energy of the whole removal from this site by that reagent, in eV", "methods_and_checks": ["A model of a step in thermal atomic layer etching. Materials and reagents are varied systematically, so this pair needn't be a known or workable etch. Each value is the energy of its equation's right side less the left, so a large positive one is a very unfavourable step. What isn't in square brackets is a gas. Each gas is the one written molecule, though some would condense or form dimers, as those of Al and Ga do strongly. Plane-wave PAW DFT, with no zero-point terms. Learned potentials proposed the structures, r²SCAN+rVV10 converged them, and any other method is a single point on those. RPBE has no dispersion term, so can put a state that dispersion binds, as it does a large adsorbed molecule, far too high. This sort missed our check against the temperatures at which chlorosilanes and TiCl₄ begin to etch fluoride powders, which tests only an order. Over 17 cases, the energy of an atom's whole removal from one flat face in r²SCAN+rVV10 put 28 of 38 like pairs (74%) in the measured order, where the mark was 75% and chance gives 50%. Those cases rest on seven slabs, and no other ligand or sort of surface was tested. With two or more ligands on the atom, one search alone can miss a far lower form. "], "members": [{"member": "1", "note": "[surface] + Si(CH₃)₃(OCH₃) → [vacancy] + ZrF₃(OCH₃) + SiF(CH₃)₃.", "r²SCAN+rVV10": 3.28, "HSE06-D3(BJ)": 2.91, "rev-vdW-DF2": 2.4, "RPBE": 0.45, "ωB97M-V": 3.33}, {"member": "2", "note": "[surface] + 2 Si(CH₃)₃(OCH₃) → [vacancy] + ZrF₂(OCH₃)₂ + 2 SiF(CH₃)₃.", "r²SCAN+rVV10": 3.19, "HSE06-D3(BJ)": 2.81, "rev-vdW-DF2": 2.33, "RPBE": 0.34, "ωB97M-V": 3.24}, {"member": "3", "note": "[surface] + 3 Si(CH₃)₃(OCH₃) → [vacancy] + ZrF(OCH₃)₃ + 3 SiF(CH₃)₃.", "r²SCAN+rVV10": 3.17, "HSE06-D3(BJ)": 2.78, "rev-vdW-DF2": 2.32, "RPBE": 0.3, "ωB97M-V": 3.23}, {"member": "4", "note": "[surface] + 4 Si(CH₃)₃(OCH₃) → [vacancy] + Zr(OCH₃)₄ + 4 SiF(CH₃)₃.", "r²SCAN+rVV10": 3.2, "HSE06-D3(BJ)": 2.8, "rev-vdW-DF2": 2.37, "RPBE": 0.32, "ωB97M-V": 3.27}], "agreement": {"margin": 0.03, "all methods but RPBE": {"on_each_member's_sign": {"agree": 4, "disagree": 0}, "on_each_pair's_order": {"agree": 2, "disagree": 0, "too_close_to_tell": 4}}, "all methods": {"on_each_member's_sign": {"agree": 4, "disagree": 0}, "on_each_pair's_order": {"agree": 2, "disagree": 0, "too_close_to_tell": 4}}, "HSE06-D3(BJ) against r²SCAN+rVV10": {"on_each_member's_sign": {"agree": 4, "disagree": 0}, "on_each_pair's_order": {"agree": 3, "disagree": 0, "too_close_to_tell": 3}, "mean_difference": -0.385, "mean_absolute_difference_as_percent_of_the_mean_size": 12.0, "mean_absolute_difference_in_changes_between_members_as_percent_of_their_mean_size": 29.4}, "rev-vdW-DF2 against r²SCAN+rVV10": {"on_each_member's_sign": {"agree": 4, "disagree": 0}, "on_each_pair's_order": {"agree": 2, "disagree": 0, "too_close_to_tell": 4}, "mean_difference": -0.855, "mean_absolute_difference_as_percent_of_the_mean_size": 26.6, "mean_absolute_difference_in_changes_between_members_as_percent_of_their_mean_size": 47.1}, "ωB97M-V against r²SCAN+rVV10": {"on_each_member's_sign": {"agree": 4, "disagree": 0}, "on_each_pair's_order": {"agree": 3, "disagree": 0, "too_close_to_tell": 3}, "mean_difference": 0.0575, "mean_absolute_difference_as_percent_of_the_mean_size": 1.8, "mean_absolute_difference_in_changes_between_members_as_percent_of_their_mean_size": 20.6}, "RPBE against r²SCAN+rVV10": {"on_each_member's_sign": {"agree": 4, "disagree": 0}, "on_each_pair's_order": {"agree": 3, "disagree": 0, "too_close_to_tell": 3}, "mean_difference": -2.86, "mean_absolute_difference_as_percent_of_the_mean_size": 89.0, "mean_absolute_difference_in_changes_between_members_as_percent_of_their_mean_size": 50.0}}}]}